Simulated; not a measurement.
{"formula": "Hf2PdGa2", "space_group": "P4/mbm", "property": "electric field gradients and quadrupole couplings", "method": {"name": "r²SCAN", "program": "our DFT code", "known_error": "In our tests on 74 crystals, 83 quadrupole couplings of various elements lay typically 10% from the measured ones, and within 25% four times in five, though small ones can be far off."}, "notes": ["The gradients are for atoms at rest. Vzz is the tensor's principal value of largest size. A coupling is the size of eQVzz/h, for the isotope's tabulated quadrupole moment Q (Stone, IAEA, INDC(NDS)-0833, 2021).", "Spin–orbit coupling is left out, which can move the gradients at and beside Hf. In our tests it moved some heavy elements' by next to nothing, and Bi's in Bi₂Se₃ by over half.", "The gradient at Pd is what is left of large parts that cancel. In our repeats of gradients over 0.3 × 10²¹ V/m² that passed our other checks, our DFT code's and VASP's sizes differed by over a quarter at 3 of 36 sites of Pd and 12 of 55 of Pt."], "caution": "Some of these results are doubtful; see the notes after them.", "values": {"sites": {"Hf": {"Vzz_1e21_V_per_m2": -15.8, "asymmetry": 0.11, "isotope": "177Hf", "quadrupole_coupling_size_MHz": 1289, "highest_NQR_line_MHz": 276}, "Pd": {"Vzz_1e21_V_per_m2": -3.49, "asymmetry": 0.0, "isotope": "105Pd", "quadrupole_coupling_size_MHz": 55.7, "highest_NQR_line_MHz": 16.7}, "Ga": {"Vzz_1e21_V_per_m2": -4.34, "asymmetry": 0.45, "Vzz_axis": "along c", "isotope": "69Ga", "quadrupole_coupling_size_MHz": 17.9, "highest_NQR_line_MHz": 9.27}}}, "structure": {"cell": {"a": 6.498, "c": 4.138}, "sites": [["Hf", "4g", 0.1698, 0.6698, 0], ["Pd", "2b", 0, 0, 0.5], ["Ga", "4h", 0.3639, 0.8639, 0.5]], "relaxed_in": "r²SCAN", "starting_structure": "a calculated one from the Alexandria database"}, "ground_state": {"method": "r²SCAN", "program": "our DFT code", "energy_above_hull_meV_per_atom": 3, "magnetic_order": "none"}, "notes_on_the_results": {"notes": ["By Löwdin's projections, Ga's p orbital along the axis of Vzz holds 0.96 electrons, and the two across it 0.81 each on average. These counts move charge from anions to cations, so they compare only between sites with like neighbours, and to about 0.03 electron. In our tests an imbalance of under 0.2 electron followed the gradient poorly.", "At Hf and Pd, a coarser mesh of k-points may change the gradient by up to a quarter, or by 0.04 × 10²¹ V/m² where it is small."]}, "run_times": {"this_property": ["Our DFT code, r²SCAN single point with electric field gradients (10 atoms, 2,268 k-points): 21 s on 16 vCPUs (AMD EPYC).", "Our DFT code, r²SCAN single point with electric field gradients (10 atoms, 1,078 k-points): 44 s on 4 vCPUs (AMD EPYC).", "Our DFT code, r²SCAN single point (10 atoms, 504 k-points): 37 s on 4 vCPUs (AMD EPYC).", "Together these used 11 vCPU-minutes."]}}